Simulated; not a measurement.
{"formula": "Ca2Pd3Ga4Si", "space_group": "P-4m2", "property": "electric field gradients and quadrupole couplings", "method": {"name": "r²SCAN", "program": "our DFT code", "known_error": "In our tests on 74 crystals, 83 quadrupole couplings of various elements lay typically 10% from the measured ones, and within 25% four times in five, though small ones can be far off."}, "notes": ["The gradients are for atoms at rest. Vzz is the tensor's principal value of largest size. A coupling is the size of eQVzz/h, for the isotope's tabulated quadrupole moment Q (Stone, IAEA, INDC(NDS)-0833, 2021). A site's number counts its element's sites in the structure's order."], "caution": "Some of these results are doubtful; see the notes after them.", "structure": {"cell": {"a": 4.12, "c": 10.95}, "sites": [["Ca", "2g", 0, 0.5, 0.2484], ["Pd", "1a", 0, 0, 0], ["Pd", "2g", 0, 0.5, 0.6349], ["Ga", "1c", 0.5, 0.5, 0.5], ["Ga", "1d", 0, 0, 0.5], ["Ga", "2g", 0, 0.5, 0.8633], ["Si", "1b", 0.5, 0.5, 0]], "relaxed_in": "r²SCAN", "starting_structure": "a calculated one from the Alexandria database"}, "values": {"sites": {"Ca": {"Vzz_1e21_V_per_m2": 1.65, "asymmetry": 0.3, "isotope": "43Ca", "quadrupole_coupling_size_MHz": 1.63, "highest_NQR_line_MHz": 0.347}, "Pd1": {"Vzz_1e21_V_per_m2": null}, "Pd2": {"Vzz_1e21_V_per_m2": -4.58, "asymmetry": 0.24, "isotope": "105Pd", "quadrupole_coupling_size_MHz": 73.1, "highest_NQR_line_MHz": 21.7}, "Ga1": {"Vzz_1e21_V_per_m2": -3.29, "asymmetry": 0.0, "Vzz_axis": "along c", "isotope": "69Ga", "quadrupole_coupling_size_MHz": 13.6, "highest_NQR_line_MHz": 6.8}, "Ga2": {"Vzz_1e21_V_per_m2": -2.85, "asymmetry": 0.0, "Vzz_axis": "along c", "isotope": "69Ga", "quadrupole_coupling_size_MHz": 11.8, "highest_NQR_line_MHz": 5.89}, "Ga3": {"Vzz_1e21_V_per_m2": -2.89, "asymmetry": 0.81, "Vzz_axis": "along c (towards a neighbouring Pd)", "isotope": "69Ga", "quadrupole_coupling_size_MHz": 11.9, "highest_NQR_line_MHz": 6.59}, "Si": {"Vzz_1e21_V_per_m2": -2.56, "asymmetry": 0.0}}}, "ground_state": {"method": "r²SCAN", "program": "our DFT code", "energy_above_hull_meV_per_atom": 73, "magnetic_order": "none"}, "repeats": [{"of": "a calculation of field gradients", "report": ["Where the record gives no value, any figure that this repeat has for it isn't a value either.", "Electric field gradients at Ga, by VASP in r²SCAN, for the crystal at rest. Vzz is the tensor's principal value of largest size, in 10²¹ V/m², and η its asymmetry. C_Q is the size of eQVzz/h, for ⁶⁹Ga, which has spin 3/2 and Q = +171 mb. Every atom is held where it was in our DFT code's calculation of the field gradients.", "Ga1: Vzz = −2.95 along c and η = 0, so ⁶⁹Ga has C_Q = 12.2 MHz and its NQR line at 6.09 MHz.", "Ga2: Vzz = −2.56 along c and η = 0, so ⁶⁹Ga has C_Q = 10.6 MHz and its NQR line at 5.29 MHz.", "Ga3: Vzz = −2.86 along c (towards a neighbouring Pd) and η = 0.77, so ⁶⁹Ga has C_Q = 11.8 MHz and its NQR line at 6.47 MHz.", "Of these sites Ga1 counts, since its gradient is the largest, but for the NQR line, which is highest at Ga3.", "Vzz at other sites: Ca +1.64, Pd1 −0.65, Pd2 −4.83, Si −2.59. Vzz at Pd1 is unsure, since it changes much with the k-points.", "In our tests in r²SCAN, gradients of over 10²¹ V/m² differed between the two codes by 2.5% in the median, and by 14% or more at one site in ten.", "The number of sites follows from the structure, which the repeat holds, so it isn't checked."]}], "notes_on_the_results": {"notes": ["In 10²¹ V/m², Vzz comes out as −0.08 (asymmetry 0.00) at Pd1. That isn't given as a value, since it changes much with the k-points.", "By Löwdin's projections, Ga1's p orbital along the axis of Vzz holds 0.83 electrons, and the two across it 0.68 each on average; Ga2's p orbital along the axis of Vzz holds 0.82 electrons, and the two across it 0.68 each on average; Ga3's p orbital along the axis of Vzz holds 0.81 electrons, and the two across it 0.78 each on average. These counts move charge from anions to cations, so they compare only between sites with like neighbours, and to about 0.03 electron. In our tests an imbalance of under 0.2 electron followed the gradient poorly.", "The gradient at Pd2 is what is left of large parts that cancel. In our repeats of gradients over 0.3 × 10²¹ V/m² that passed our other checks, our DFT code's and VASP's sizes differed by over a quarter at 3 of 36 sites of Pd and 12 of 55 of Pt.", "At Ca, Pd2 and Si, a coarser mesh of k-points may change the gradient by up to a quarter, or by 0.04 × 10²¹ V/m² where it is small.", "Where the asymmetry is near 1, Vzz's sign and axis say little."]}, "run_times": {"this_property": ["Our DFT code, r²SCAN single point with electric field gradients (10 atoms, 2,250 k-points): 29 s on 16 vCPUs (AMD EPYC).", "Our DFT code, r²SCAN single point with electric field gradients (10 atoms, 968 k-points): 46 s on 4 vCPUs (AMD EPYC).", "Our DFT code, r²SCAN single point (10 atoms, 486 k-points): 41 s on 4 vCPUs (AMD EPYC).", "Together these used 14 vCPU-minutes."]}}